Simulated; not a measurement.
{"formula": "Cu3P4S3Br3", "space_group": "Pnma", "property": "point defect", "of": {"defect": "Br vacancy", "site": ["Br", "8d", 0.1959, 0.0488, 0.836]}, "method": {"name": "r²SCAN supercell at one k-point, searched from several starting structures in PBEsol, corrected for its size, and set against HSE06's band edges", "program": "VASP 6.6.1, with our DFT code for the band edges and the permittivity, and pydefect 0.10.1 for the correction", "known_error": "Seven anion vacancies' levels were 0.6 eV from measured ones on average; formation energies were 0.5 eV off for Schottky and Frenkel pairs, nearly all in halides, and a like calculation of neutral oxygen vacancies was 0.8 eV off."}, "notes": ["The remaining notes are on the crystal's structure and ground state.", "r²SCAN binds monovalent Cu in halides too weakly against divalent Cu and the metal, by 0.3 to 0.5 eV for each Cu atom in our tests against measurement. So it makes the real CuCl, CuBr and CuI unstable, and halides with less Cu too stable.", "r²SCAN puts Cu's and Ag's filled d levels too high, so such a compound's gap is typically 0.6 to 1.1 eV too narrow, and can close."], "caution": "Some of these results are doubtful; see the notes after them.", "structure": {"cell": {"a": 18.899, "b": 9.852, "c": 6.611}, "sites": [["Cu", "4c", 0.1335, 0.25, -0.0224], ["Cu", "8d", 0.1843, 0.0172, 0.4688], ["P", "4c", 0.0232, 0.25, 0.8982], ["P", "4c", 0.3508, 0.25, 0.5622], ["P", "8d", 0.1147, 0.6345, 0.3373], ["S", "4c", 0.4415, 0.25, 0.3818], ["S", "8d", 0.0086, 0.5856, 0.2837], ["Br", "4c", 0.1566, 0.25, 0.3414], ["Br", "8d", 0.1959, 0.0488, 0.836]], "relaxed_in": "r²SCAN", "starting_structure": "a calculated one from the Materials Project"}, "values": {"host_band_gap_eV": 2.71, "stable_charges": [1, -1], "transition_levels": [{"charges": "+1/-1", "above_valence_band_eV": 1.86, "below_conduction_band_eV": 0.85}], "formation_energy_with_fermi_level_at_valence_band_top_eV": {"+1": 0.64, "0": 3.28, "-1": 4.35}, "formation_energy_with_fermi_level_in_mid_gap_eV": 1.99, "growth_for_these_energies": {"chemical_potentials_from_elements_at_0_K_eV": {"Br": -0.54}, "in_equilibrium_with": ["the phases into which the crystal would decompose, in its place", "solid Cu₃Br₄ from OQMD", "solid Cu₂P₇ from the Materials Project", "solid Cu₃PS₄ from the Materials Project", "solid Cu₇P₁₂S₉Br₇ from OQMD"]}}, "ground_state": {"method": "r²SCAN", "program": "our DFT code", "energy_above_hull_meV_per_atom": 14, "magnetic_order": "none"}, "notes_on_the_results": {"notes": ["Charges from +3 to −1 were calculated, in a supercell of 104 atoms whose images lie 11.9 Å apart. There, at one mean-value k-point, away from Γ, VASP relaxed 16 defect structures with PBEsol, and then, with r²SCAN, the best at each charge that the defect held. A relaxation stops, often at its first step in the second functional, once it is predicted to gain under 4 meV more in the first or 8 meV in the second, and that gain is counted. One that runs out of steps may have up to 50 meV left. The size correction (after Kumagai and Oba) uses a static permittivity of 5.8 to 7.4 by axis. Of two sites it is on the one that is lowest at a charge of +1, by 0.00 eV in PBEsol. Its other charges were started only there, and on another site its levels may differ.", "Aligned by the mean electrostatic potential, HSE06's valence-band top lies 0.71 eV below r²SCAN's, and its conduction-band bottom 0.27 eV above r²SCAN's, whose gap is 1.73 eV with the supercell's settings. Unless it is said below, a deep level stays put while those edges move, so its depth changes by that edge's shift.", "The level (+1/−1) takes more than one electron at once (negative U), and there the charge 0 lies 0.79 eV higher.", "At a charge of +1, its 3 nearest Cu (at first 2.46 to 2.51 Å away) move about 0.65 Å outwards. At a charge of −1, one Cu atom nearby moves 1.5 Å towards the site, and then has 1 P at 2.30 Å and 2 Cu at 2.42 Å, while 2 other Cu atoms move 0.8 to 1.0 Å towards the site.", "By these energies the crystal can't form from Br₂ at 1000 K and 1 bar (−1.08 eV for Br), so, of the growths that its competing phases allow, the one that needs the least of that gas is taken, whether or not it is the best. These energies put the crystal 14 meV per atom above its competing phases of other formulas, which is within the functional's error, so it is taken as level with them, which narrows the chemical potentials' range or fixes them.", "Only the nearest neighbours are listed, so longer bonds may be left out. HSE06 often makes so wide a gap too narrow, by a few tenths of an eV or, in the widest, by over 2 eV, so levels may lie further from one edge or both than is given, and one just inside the true gap may be missed. The edges' error also passes into the formation energies of charged states, and of those with a shallow or localised carrier."]}, "run_times": {"this_property": ["Our DFT code, r²SCAN single point (52 atoms, 8 k-points): 27 s on 4 vCPUs (AMD EPYC).", "Our DFT code, HSE06 single point with band energies (52 atoms, 4 k-points, bands at 1 k-point): 3.5 min on 32 vCPUs (AMD EPYC).", "Our DFT code, r²SCAN single point with band energies (52 atoms, 30 k-points, bands at 4 k-points): 26 s on 16 vCPUs (AMD EPYC).", "Our DFT code, r²SCAN DFPT Γ-point phonons, permittivity and Born charges with their ground state (52 atoms, 12 k-points, further k-points of its own for the field's response): 5.8 min on 16 vCPUs (AMD EPYC).", "pydefect, finite-size charge corrections, 15 runs: 2 to 3 s each on 4 vCPUs (AMD EPYC), summing to 43 s.", "Its runs, timed or not, include those on the perfect crystal, and any on an element, but not those behind its hull of competing phases."]}}